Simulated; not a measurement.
{"material": "amorphous Si₂₂Ge₁₉As₇Se₅₂", "nominal_atomic_percent": {"As": 7.0, "Ge": 19.0, "Se": 52.0, "Si": 22.0}, "how_its_cells_were_made": "A learned potential (a NEP) cooled 6 melts of about 100 atoms (starting temperature 1200 K) at 0.7 K/ps, under 0.3 GPa, and another, PET-MAD, annealed them. VASP, in r²SCAN+rVV10 without spin, then relaxed each glass's atoms and volume at 0 K. The melts were cooled under a load, which was chosen to bring six trial glasses near their measured densities. So fast a quench leaves more disorder than a real glass has, and the composition may really crystallise or unmix.", "cells": 6, "density": {"method": "The volume that VASP's r²SCAN+rVV10 gave after the learned potential's quench.", "known_error": "It was about 4% under the measured density in 32 chalcogenide glasses and films.", "g_per_cm3": 3.88}, "thermal_conductivity": {"method": "Calculated by the harmonic theory of Allen and Feldman, in r²SCAN+rVV10 without spin, by our plane-wave PAW DFT code. That relaxed each cell's atoms again at its volume, to 0.003 eV/Å, and found its force constants by perturbation theory, at 300 eV and Γ. They were interpolated to 4×4×4 wavevectors, with the long-ranged forces of the Born charges. A mode's diffusivity sums its couplings to the others by the heat flux, and we gave that sum's delta function a Gaussian's standard deviation of 0.48 to 0.51 meV, which is four spacings of the lower half of the modes. The modes have Bose–Einstein statistics, and the structure is frozen at every temperature. Anharmonicity, the long free paths of sound waves, any electrons' heat and a film's interfaces are left out.", "known_error": "It usually reads low, and it failed its check on changes. For about 35 chalcogenide glasses and films at room temperature, it gave a median of about 0.75 of the measured value, and 0.6 to 1.15 for eight in ten. Most bulk selenides read about 0.7, as did Ge₂Sb₂Te₅, the best-measured film, while one laboratory's films and two Te-rich glasses mostly read high. It followed the changes among bulk Ge–Ga–Se glasses, but among like tellurides it did worse than assuming none. Other temperatures are unchecked, and many such glasses soften or crystallise below 600 K.", "numerical_tests": "In tests on about ten chalcogenide cells, another k-point moved the value at 300 K by up to 4%, and the recommended 500 eV by about 1% at most. Leaving out the Born charges' forces lowered it by 2 to 6%. VASP's force constants, with our own sum, gave 7% more in one cell. Twice the atoms moved GeSe₂'s by −1 ± 3%.", "cautions": ["Some of these results are doubtful; see the notes after them."], "at_300_k_w_per_m_k": 0.173, "its_standard_error_over_the_cells": 0.006, "by_cell_at_300_k_w_per_m_k": {"1": 0.187, "2": 0.166, "3": 0.178, "4": 0.152, "5": 0.167, "6": 0.189}, "thermal_diffusivity_at_300_k_mm2_per_s": 0.13, "by_temperature_w_per_m_k": {"100 K": 0.148, "150 K": 0.161, "200 K": 0.167, "250 K": 0.171, "300 K": 0.173, "400 K": 0.176, "500 K": 0.177, "600 K": 0.178}, "notes_on_the_results": {"cautions": ["In cells 1 and 3, some interpolated modes away from Γ are imaginary, and are left out."]}}, "minimum_thermal_conductivity": {"method": "Cahill and Pohl's formula, for comparison, with the speeds of sound from Voigt's averages of VASP's r²SCAN+rVV10 elastic constants. For those a learned potential proposed how the ions follow a strain.", "known_error": "It reads high. For about 35 chalcogenides, the value at 300 K was a median 1.3 times the measured one, and 1.1 to 2.1 for eight in ten. Such cells' Young's moduli average about 14% under the measured ones, so the speeds are probably a little low.", "longitudinal_and_transverse_speeds_km_per_s": [2.67, 1.47], "at_300_k_w_per_m_k": 0.33, "at_high_temperature_w_per_m_k": 0.34}, "thermodynamics": {"method": "Our harmonic sums over the same r²SCAN+rVV10 modes of our DFT code, at constant volume.", "known_error": "They weren't checked against measurements. They leave out anharmonicity, expansion, the glass transition and the configurational entropy.", "heat_capacity_j_per_g_k": {"100 K": 0.227, "150 K": 0.28, "200 K": 0.311, "250 K": 0.33, "300 K": 0.342, "400 K": 0.356, "500 K": 0.363, "600 K": 0.367}, "vibrational_entropy_at_300_k_j_per_k_and_mole_of_atoms": 35.8, "zero_point_energy_mev_per_atom": 35.3}, "vibrations": {"method": "Our sums over the same harmonic r²SCAN+rVV10 modes and Allen–Feldman diffusivities of our DFT code, with the cells pooled. A participation ratio is 1 where all atoms share a mode's energy equally.", "known_error": "They weren't checked against measurements. In four cells of various glasses, VASP's wavenumbers agreed within about 5 cm⁻¹ (root mean square). So small a cell describes the lowest band poorly, and overstates a localised mode's participation ratio.", "columns": ["per cent of the modes", "their mean diffusivity in mm²/s", "per cent of the conductivity at 300 K", "their mean participation ratio at Γ", "per cent of the infrared intensity at Γ, by the Born charges of every cell"], "by_wavenumber_per_cm": {"0 to 50": [11.4, 0.368, 35.4, 0.38, 0.7], "50 to 100": [21.7, 0.199, 36.0, 0.41, 3.0], "100 to 150": [17.2, 0.11, 15.6, 0.38, 4.3], "150 to 200": [10.9, 0.051, 4.4, 0.2, 7.5], "200 to 250": [12.2, 0.026, 2.5, 0.14, 9.0], "250 to 300": [5.0, 0.011, 0.4, 0.06, 5.8], "300 to 350": [2.6, 0.01, 0.2, 0.04, 7.4], "350 to 400": [6.3, 0.058, 2.4, 0.07, 33.4], "400 to 450": [7.3, 0.055, 2.4, 0.09, 20.0], "450 to 500": [4.7, 0.029, 0.8, 0.07, 8.2], "500 to 550": [0.6, 0.003, 0.0, 0.02, 0.6]}}, "dielectric_response": {"method": "Perturbation theory in r²SCAN+rVV10 by our DFT code, on one shifted k-point, with the ions' part from the harmonic modes at Γ. One soft mode can dominate that part in a cell, so these are medians over every cell.", "known_error": "These weren't checked against measurements, and defect levels in a quenched cell's gap can inflate them. In 99 chalcogenide cells the electronic constant was a median 6% above that of a method in VASP, and the static one 9%. In cells 2, 3 and 4, the program warned that the k-points may be too few for this response.", "electronic_dielectric_constant": 7.26, "static_dielectric_constant": 11.0, "mean_born_charges_e": {"As": -0.61, "Ge": 1.59, "Se": -1.43, "Si": 2.18}}, "run_times": ["r²SCAN+rVV10 relaxation, perturbation theory with a field and Allen–Feldman sums in our DFT code, 6 runs (98 to 102 atoms): 739 to 1,012 s each on 16 vCPUs (AMD EPYC)."]}